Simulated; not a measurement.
{"formula": "Y2Al3Si2", "space_group": "C2/m", "property": "Bader charges", "method": {"name": "r²SCAN, with Bader's analysis of the density", "program": "our DFT code", "known_error": "In our tests on over 100 crystals, our DFT code's and VASP's mean charges of an element differed by 0.01 e in the median, and by about 0.3 e at most, in perchlorates, where our DFT code's match a calculation with all the electrons."}, "notes": ["Sites are numbered by element in the order of the structure's list, and are given only where an element's atoms differ by 0.05 e or more.", "A Bader charge is not an oxidation state: in a salt it's usually smaller, and in an alloy it also counts how the atoms share the space.", "Our own script averages the atoms' charges, and gives any maximum of the density on a bond between two like atoms of a non-metal or metalloid to those atoms.", "Electrons between the atoms, as in an electride, count as an atom's unless the density has a maximum there."], "structure": {"cell": {"a": 10.168, "b": 4.041, "c": 6.61, "beta": 101.09}, "sites": [["Y", "4i", 0.3797, 0, 0.6778], ["Al", "2a", 0, 0, 0], ["Al", "4i", 0.3066, 0, 0.1316], ["Si", "4i", 0.092, 0, 0.6414]], "relaxed_in": "r²SCAN", "starting_structure": "a measured one from the Crystallography Open Database"}, "values": {"mean_charges_e": {"Y": 1.48, "Al": 0.27, "Si": -1.89}, "charges_of_unlike_sites_e": {"Al1": 0.16, "Al2": 0.33}, "mean_basin_volumes_Å3": {"Y": 15.7, "Al": 16.7, "Si": 25.9}}, "ground_state": {"method": "r²SCAN", "program": "our DFT code", "energy_above_hull_meV_per_atom": 0, "magnetic_order": "none"}, "run_times": {"this_property": ["Our DFT code, r²SCAN single point with Bader charges (7 atoms, 750 k-points): 8 s on 16 vCPUs (Intel Xeon)."]}}